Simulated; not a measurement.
{"material": "amorphous SiO₂/largely crystalline HfO₂ with an oxide layer of 75% Nb and 25% Li", "family": "dipole layers between amorphous silica and largely crystalline hafnia", "design": {"dopant": "Li", "codopant": "Nb", "share": 75}, "added_cations_1e14_per_cm2": {"Li": 1.81, "Nb": 5.44}, "method": "Learned potentials made this structure. NEP89 quenched the two films, and PET-MAD relaxed them, and then, with every mass set to 25 u, melted the middle of the stack at 5000 K, held it at 3200 K for 4.5 ps, cooled it to 1400 K in 9 ps and then to 100 K, and relaxed it. r²SCAN at 500 eV (PAW, Γ point, dipole correction) then relaxed it for up to 12 steps, towards 0.12 eV/Å. Atoms tagged 0 stayed where the potentials put them, and those tagged 2 moved as one body. The undoped stacks' and crystalline oxides' values were calculated beforehand in the DFT code, with the same PAW files. A threshold shift is the vacuum step of a blank, which is the same stack with a layer of HfO₂, less this stack's.", "check_against_measurements": "This method missed its check: for six elements, differences between mean shifts were 0.32 V off, where 0.25 was allowed and predicting no change gives 0.44. That supports a large change's direction, and not its size. The other quantities are unchecked. No measured shift was compared for Li. No measured shift was compared for Nb.", "limits": "There is no silicon channel, gate metal or fixed charge, and the layer was put at the interface by hand. The potentials have no explicit long-range electrostatics. PET-MAD's energies favour large dipoles more than r²SCAN's do, so it probably exaggerates differences between layers. The slab's free faces can set its gap. The melt's height is fixed by an assumed volume for each oxide, which the added thickness mostly repeats.", "note": "This is one small glass. Its step scatters from glass to glass by 0.6 to 1.2 V, depending on the layer, so only the mean of many is a prediction. A state's shares are as the DFT code divides it among the atoms, and another division would give other shares.", "zero_of_the_shifts": "The blank only adds HfO₂ to HfO₂, which should shift nothing, yet its vacuum step lies 0.26 ± 0.05 V from that of the stack with no layer, for an unknown cause. So the zero of these shifts is unsure by about that much, and those from the blank were mostly more negative than the measured ones.", "threshold_shift_of_all_cells_V": {"mean": -0.38, "standard_error": 0.066, "cells": 128, "mean_from_the_stack_with_no_layer": -0.116}, "r2SCAN": {"vacuum_step_hafnia_less_silica_eV": -0.079, "slab_gap_eV": 3.585, "highest_filled_state_shares": {"O": 0.96, "Si": 0.0, "Hf": 0.04, "Nb": 0.0, "Li": 0.0}, "lowest_empty_state_shares": {"O": 0.31, "Si": 0.01, "Hf": 0.09, "Nb": 0.59, "Li": 0.0}, "threshold_shift_V": -0.937, "largest_force_left_eV_per_angstrom": 0.096, "dopants": {"Li": {"effective_coordination_number": 2.53, "oxygen_bond_angstrom": 1.945, "share_of_its_oxygens_on_Si": 0.6, "share_of_its_oxygens_on_Hf": 0.4}, "Nb": {"effective_coordination_number": 4.72, "oxygen_bond_angstrom": 1.935, "share_of_its_oxygens_on_Si": 0.2, "share_of_its_oxygens_on_Hf": 0.7}}, "Si_O_Si_bridges": 40, "oxygens_on_one_Si": 15, "O_O_bonds": 0}, "structure_from_the_learned_potentials": {"cell_angstrom": [10.5, 10.5, 29.0], "elements": "O Si O O O Si Si Si Si O O Si O O O O Si O O O O O O Si O Si O O O O O Si O O O O Si O O Si O O Si O Si Si O O O Si Si Si Si O Si Si O Si O O O Si Si O O O O O O O O O O Hf O O O Hf Hf Hf O O O Hf O O O O Hf Hf Hf Hf O Hf Hf O O O O O Hf Hf O O O Hf Hf Hf O O O O O O O Hf O O O O O O O Hf O O Hf Hf Hf O O Hf O O O O Hf O O O O O O Hf Nb Nb O O O Nb O O Nb O Li O Nb O O Li O O O O Nb O O O", "tags": "100111011111110000011000110101110111101010111000010100011101000001110001222211122121211111112122112221212221222211121112211212122111221122112212111111111111111111111111", "positions_angstrom": [[7.102, 8.014, 11.214], [4.524, 10.298, 5.751], [1.972, 4.996, 6.297], [3.292, 0.276, 9.51], [3.818, 2.063, 15.288], [3.275, 3.585, 15.175], [3.104, 3.962, 6.867], [9.719, 6.029, 13.349], [5.522, 8.348, 11.008], [0.887, 8.277, 10.388], [0.176, 6.594, 18.148], [0.46, 8.588, 11.962], [4.479, 2.914, 10.342], [7.066, 3.365, 10.594], [4.598, 0.019, 7.389], [3.506, 0.895, 5.088], [0.924, 6.164, 6.762], [7.426, 4.479, 6.144], [9.435, 8.549, 8.461], [0.05, 4.69, 12.887], [6.937, 0.007, 11.676], [1.912, 10.171, 6.692], [0.801, 6.593, 8.331], [9.848, 1.529, 6.095], [0.095, 7.299, 12.878], [7.998, 6.688, 11.063], [3.828, 8.836, 5.527], [5.813, 2.499, 12.781], [4.62, 3.964, 6.2], [4.384, 4.654, 15.671], [2.865, 5.086, 10.832], [10.413, 7.547, 9.322], [3.237, 8.404, 8.045], [5.175, 4.872, 11.977], [1.741, 9.242, 12.659], [9.519, 5.935, 14.941], [3.391, 1.462, 10.586], [7.57, 10.186, 7.344], [8.306, 6.052, 12.514], [2.565, 8.672, 6.571], [1.054, 2.029, 13.082], [9.697, 3.078, 6.502], [5.714, 3.429, 11.523], [4.643, 7.028, 10.692], [3.968, 5.946, 11.69], [2.15, 1.126, 5.971], [9.974, 0.565, 7.408], [9.91, 5.659, 6.378], [6.497, 2.114, 6.731], [3.134, 3.902, 9.82], [7.138, 0.727, 6.161], [8.508, 0.068, 11.338], [8.919, 4.444, 6.85], [8.658, 4.427, 8.468], [4.135, 9.626, 8.674], [7.302, 4.426, 9.372], [5.347, 9.198, 9.626], [8.823, 1.325, 13.951], [6.092, 4.233, 8.346], [2.188, 2.565, 10.138], [2.488, 2.455, 6.867], [8.942, 10.105, 8.226], [6.124, 3.7, 6.803], [1.508, 7.546, 6.088], [8.492, 1.073, 5.316], [7.077, 5.824, 10.078], [8.754, 0.277, 9.722], [9.4, 6.722, 10.264], [3.309, 4.565, 8.332], [6.03, 0.002, 5.215], [0.724, 1.404, 5.238], [3.299, 6.722, 12.887], [3.632, 2.798, 22.094], [5.382, 3.915, 22.376], [0.135, 5.325, 21.894], [5.375, 5.286, 23.844], [2.634, 4.012, 13.758], [7.0, 5.19, 19.65], [7.362, 0.766, 19.952], [7.135, 1.332, 23.485], [7.132, 0.075, 21.903], [7.24, 2.835, 19.125], [1.881, 0.036, 23.857], [3.606, 0.126, 19.639], [7.129, 8.049, 22.086], [1.89, 9.282, 20.22], [4.361, 10.106, 14.578], [9.29, 1.532, 17.036], [0.352, 5.278, 19.75], [3.301, 0.264, 16.236], [0.106, 10.497, 19.803], [1.946, 2.596, 17.983], [3.62, 5.326, 21.894], [8.786, 6.509, 16.723], [8.885, 3.914, 22.378], [8.878, 5.289, 23.845], [1.953, 4.152, 20.252], [5.296, 4.081, 20.307], [8.887, 0.036, 23.855], [5.382, 0.037, 23.858], [5.379, 9.167, 22.385], [3.735, 5.432, 19.678], [3.629, 0.074, 21.901], [1.773, 1.284, 19.538], [0.134, 2.799, 22.096], [3.625, 6.577, 23.479], [1.882, 3.916, 22.382], [1.873, 7.894, 18.506], [0.134, 0.076, 21.897], [0.128, 8.05, 22.089], [5.386, 2.479, 23.905], [1.874, 7.729, 23.909], [1.988, 6.64, 20.034], [3.8, 1.406, 17.908], [4.104, 7.416, 15.298], [3.633, 1.33, 23.485], [0.406, 9.478, 18.076], [8.946, 4.531, 20.179], [1.846, 9.27, 15.463], [1.885, 2.479, 23.912], [5.38, 7.726, 23.907], [5.736, 4.899, 18.036], [9.272, 1.563, 19.71], [7.127, 6.579, 23.474], [5.346, 1.371, 19.786], [7.125, 5.325, 21.89], [3.285, 8.524, 13.746], [8.88, 9.167, 22.381], [0.134, 1.328, 23.485], [1.482, 1.029, 16.639], [0.262, 3.628, 18.406], [5.576, 0.487, 13.09], [7.136, 2.8, 22.091], [8.875, 7.729, 23.906], [7.104, 9.983, 18.518], [8.504, 4.58, 17.363], [1.878, 9.167, 22.382], [3.628, 8.05, 22.095], [5.198, 9.302, 20.255], [3.507, 3.815, 18.301], [1.879, 5.287, 23.856], [8.883, 2.48, 23.912], [7.802, 6.932, 18.733], [0.128, 6.581, 23.479], [4.998, 6.321, 16.459], [0.747, 3.405, 14.104], [6.093, 2.388, 16.849], [9.804, 0.179, 14.601], [9.542, 8.42, 16.175], [8.974, 2.905, 18.121], [6.84, 6.475, 16.042], [9.374, 2.749, 14.502], [0.138, 9.893, 16.109], [9.054, 1.334, 12.263], [6.437, 2.635, 15.065], [9.532, 9.386, 11.806], [6.377, 8.269, 19.016], [8.867, 9.572, 20.344], [1.783, 3.562, 15.99], [0.171, 2.181, 11.494], [3.225, 9.476, 17.967], [4.898, 9.002, 12.374], [5.483, 8.045, 17.525], [7.262, 0.988, 14.259], [5.298, 2.852, 18.345], [3.405, 6.57, 17.917], [3.854, 0.981, 11.992], [5.508, 6.664, 19.981]]}, "structure_after_r2SCAN": {"cell_angstrom": [10.5, 10.5, 29.0], "elements": "O Si O O O Si Si Si Si O O Si O O O O Si O O O O O O Si O Si O O O O O Si O O O O Si O O Si O O Si O Si Si O O O Si Si Si Si O Si Si O Si O O O Si Si O O O O O O O O O O Hf O O O Hf Hf Hf O O O Hf O O O O Hf Hf Hf Hf O Hf Hf O O O O O Hf Hf O O O Hf Hf Hf O O O O O O O Hf O O O O O O O Hf O O Hf Hf Hf O O Hf O O O O Hf O O O O O O Hf Nb Nb O O O Nb O O Nb O Li O Nb O O Li O O O O Nb O O O", "tags": "100111011111110000011000110101110111101010111000010100011101000001110001222211122121211111112122112221212221222211121112211212122111221122112212111111111111111111111111", "positions_angstrom": [[7.16, 8.031, 11.175], [4.524, 10.298, 5.751], [1.972, 4.996, 6.297], [3.315, 0.276, 9.528], [4.129, 2.102, 14.999], [3.589, 3.634, 14.869], [3.104, 3.962, 6.867], [9.926, 6.067, 13.201], [5.583, 8.362, 10.94], [0.943, 8.366, 10.297], [0.467, 6.702, 17.849], [0.565, 8.7, 11.877], [4.506, 2.943, 10.335], [7.084, 3.381, 10.574], [4.598, 0.019, 7.389], [3.506, 0.895, 5.088], [0.924, 6.164, 6.762], [7.426, 4.479, 6.144], [9.435, 8.549, 8.461], [0.271, 4.779, 12.633], [7.036, 0.06, 11.648], [1.912, 10.171, 6.692], [0.801, 6.593, 8.331], [9.848, 1.529, 6.095], [0.218, 7.394, 12.762], [8.063, 6.707, 11.055], [3.828, 8.836, 5.527], [5.874, 2.595, 12.773], [4.62, 3.964, 6.2], [4.735, 4.682, 15.333], [2.882, 5.125, 10.777], [10.445, 7.578, 9.309], [3.237, 8.404, 8.045], [5.213, 4.943, 11.904], [1.855, 9.368, 12.532], [9.865, 5.926, 14.796], [3.432, 1.474, 10.595], [7.57, 10.186, 7.344], [8.436, 6.078, 12.497], [2.565, 8.672, 6.571], [1.229, 2.107, 12.805], [9.697, 3.078, 6.502], [5.735, 3.486, 11.498], [4.686, 7.055, 10.62], [3.981, 5.992, 11.625], [2.15, 1.126, 5.971], [9.974, 0.565, 7.408], [9.91, 5.659, 6.378], [6.497, 2.114, 6.731], [3.157, 3.909, 9.817], [7.138, 0.727, 6.161], [8.596, 0.151, 11.298], [8.919, 4.444, 6.85], [8.658, 4.427, 8.468], [4.135, 9.626, 8.674], [7.31, 4.443, 9.364], [5.405, 9.208, 9.553], [9.002, 1.478, 13.825], [6.092, 4.233, 8.346], [2.224, 2.564, 10.114], [2.488, 2.455, 6.867], [8.942, 10.105, 8.226], [6.124, 3.7, 6.803], [1.508, 7.546, 6.088], [8.492, 1.073, 5.316], [7.136, 5.845, 10.067], [8.781, 0.325, 9.678], [9.465, 6.739, 10.259], [3.309, 4.565, 8.332], [6.03, 0.002, 5.215], [0.724, 1.404, 5.238], [3.267, 6.799, 12.772], [3.944, 2.934, 21.792], [5.694, 4.051, 22.073], [0.448, 5.461, 21.591], [5.688, 5.422, 23.542], [2.925, 3.998, 13.441], [7.331, 5.316, 19.329], [7.663, 0.89, 19.664], [7.447, 1.468, 23.183], [7.445, 0.212, 21.601], [7.534, 2.944, 18.866], [2.193, 0.172, 23.555], [3.907, 0.256, 19.387], [7.442, 8.185, 21.784], [2.188, 9.413, 19.93], [4.596, 10.085, 14.492], [9.6, 1.568, 16.81], [0.65, 5.39, 19.454], [3.542, 0.35, 16.052], [0.407, 10.642, 19.524], [2.235, 2.746, 17.73], [3.933, 5.462, 21.591], [9.092, 6.623, 16.51], [9.198, 4.05, 22.076], [9.191, 5.425, 23.543], [2.251, 4.264, 19.93], [5.606, 4.211, 19.992], [9.2, 0.172, 23.553], [5.695, 0.173, 23.556], [5.692, 9.303, 22.083], [4.052, 5.568, 19.385], [3.941, 0.21, 21.599], [2.071, 1.415, 19.258], [0.447, 2.935, 21.794], [3.938, 6.713, 23.177], [2.195, 4.052, 22.08], [2.17, 8.008, 18.217], [0.446, 0.213, 21.595], [0.441, 8.187, 21.787], [5.698, 2.615, 23.602], [2.187, 7.865, 23.606], [2.281, 6.762, 19.737], [4.097, 1.533, 17.651], [4.357, 7.422, 15.042], [3.946, 1.466, 23.183], [0.683, 9.586, 17.823], [9.259, 4.633, 19.895], [2.061, 9.336, 15.298], [2.197, 2.615, 23.61], [5.692, 7.863, 23.605], [6.014, 5.033, 17.74], [9.579, 1.714, 19.44], [7.44, 6.716, 23.172], [5.643, 1.496, 19.527], [7.437, 5.461, 21.587], [3.395, 8.591, 13.632], [9.193, 9.303, 22.079], [0.447, 1.464, 23.183], [1.743, 1.153, 16.393], [0.536, 3.751, 18.086], [5.709, 0.565, 13.065], [7.449, 2.936, 21.789], [9.188, 7.865, 23.604], [7.368, 10.129, 18.215], [8.732, 4.724, 17.22], [2.19, 9.303, 22.08], [3.94, 8.186, 21.792], [5.491, 9.424, 19.95], [3.812, 3.944, 18.012], [2.191, 5.423, 23.553], [9.196, 2.616, 23.61], [8.12, 7.076, 18.456], [0.44, 6.717, 23.176], [5.322, 6.372, 16.188], [1.008, 3.488, 13.838], [6.42, 2.529, 16.608], [9.996, 0.304, 14.393], [9.778, 8.542, 15.935], [9.252, 2.993, 17.85], [7.146, 6.561, 15.76], [9.643, 2.886, 14.326], [0.346, 10.039, 15.9], [9.16, 1.466, 12.126], [6.47, 2.852, 14.785], [9.627, 9.482, 11.753], [6.67, 8.401, 18.71], [9.162, 9.714, 20.031], [2.12, 3.654, 15.702], [0.225, 2.298, 11.28], [3.53, 9.587, 17.727], [4.974, 9.055, 12.274], [5.802, 8.146, 17.21], [7.445, 1.156, 14.151], [5.583, 2.962, 18.087], [3.718, 6.685, 17.635], [3.96, 1.016, 11.982], [5.831, 6.791, 19.676]]}, "run_times": ["melt and quench of 2 cells with the learned potential PET-MAD, 64 runs (168 atoms): 2,368 to 6,025 s each on 4 vCPUs (AMD EPYC, Intel Xeon).", "r²SCAN relaxation, 128 runs (168 atoms): 86 to 1,017 s each on 16 vCPUs (AMD EPYC, Intel Xeon).", "HSE06 single point, 4 runs (168 atoms): 381 to 480 s each on 16 vCPUs (AMD EPYC)."]}